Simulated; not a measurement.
{"formula": "Na2BiInCl6", "space_group": "R3", "property": "refractive index and optical absorption", "method": {"name": "r²SCAN with spin–orbit coupling, by independent particles, with the shift that would give HSE06's gap without the coupling, and without excitons, local fields or phonons", "program": "dft", "known_error": "In our tests it missed 15 measured gaps of compounds of Tl, Pb or Bi by 0.4 eV on average, mostly too low, and eight refractive indices were 4% too high."}, "notes": ["Each transition is smeared by 0.1 eV, which limits how well an onset is placed.", "The remaining notes are on the crystal's structure and ground state.", "Without spin–orbit coupling, the gap in r²SCAN+rVV10 of a compound of Pb, Bi or Po can be far wider than the real one, as it is in PbTe and Bi₂Te₃.", "With spin–orbit coupling a gap in r²SCAN+rVV10 is usually too narrow, so it needn't be nearer the real one than the gap without."], "values": {"refractive_index_at_long_wavelengths": 1.97, "electronic_permittivity": 3.89, "refractive_index_at_589_nm": 2.1, "refractive_index_at_589_nm_by_polarisation": {"across c": 2.1, "along c": 2.11}, "birefringence_at_long_wavelengths": 0.002, "birefringence_at_589_nm": 0.007, "abbe_number": null, "onset_of_direct_absorption_at_1_per_μm_eV": 2.71, "onset_above_band_gap_eV": 0.03, "onset_of_direct_absorption_at_10_per_μm_eV": 2.8, "direct_absorption_at_589_nm_per_μm": 0, "efficiency_of_an_ideal_solar_cell_0.5_μm_thick_by_direct_absorption_percent": 6.5}, "structure": {"cell": {"a": 7.153, "c": 19.02}, "sites": [["Na", "3a", 0, 0, 0], ["Na", "3a", 0, 0, 0.4824], ["Bi", "3a", 0, 0, 0.6805], ["In", "3a", 0, 0, 0.2023], ["Cl", "9b", 0.0144, 0.3459, 0.7509], ["Cl", "9b", 0.0212, 0.6025, 0.2548]], "relaxed_in": "r²SCAN+rVV10", "starting_structure": "a calculated one from the Alexandria database"}, "ground_state": {"method": "r²SCAN+rVV10", "program": "dft", "energy_above_hull_meV_per_atom": 75, "magnetic_order": "none"}, "notes_on_the_results": {"notes": ["Every transition is moved up by 0.49 eV, which without the coupling would make the least direct gap 3.89 eV, as in HSE06. The coupling narrows r²SCAN's least direct gap by 1.18 eV, to 2.23 eV, which the shift makes 2.71 eV. It narrows r²SCAN's band gap by 1.15 eV, and the same change turns the 3.83 eV in HSE06 into 2.68 eV.", "Up to 10 eV, the mean ε₂, smoothed by 0.1 eV, has peaks of 2.4 at 2.9 eV, 3.4 at 4.0 eV, 4.5 at 5.8 eV and 4.1 at 6.9 eV.", "The mean index rises by 0.1957 from 656 to 486 nm, for an Abbe number of 5.6, which doesn't count, since the crystal absorbs at or near those wavelengths.", "Sunlight (AM1.5G) offers 4.2 mA/cm² above the band gap of 2.68 eV, of which a film 500 nm thick on a mirror, with no reflection at its front, absorbs 3.0. With only the radiative loss of a perfect absorber with that gap, a film's efficiency would be 6.5%.", "Without the coupling, by the same functional and shift, absorption would reach 1 per μm at 3.89 eV, which is 0.06 eV above its band gap of 3.83 eV; the index at 589 nm would be 2.01; the Abbe number would be 15.3; a film's efficiency would be 0.1%."]}, "run_times": {"this_property": ["r²SCAN single point, 2 runs (10 atoms): 20 s (50 k-points) and 21 s (162 k-points) on 4 vCPUs (Intel Xeon).", "r²SCAN single point with band energies, 2 runs (10 atoms, 50 k-points): 20 s (bands at 25 k-points) and 23 s (bands at 41 k-points) on 4 vCPUs (Intel Xeon).", "HSE06 single point with band energies (10 atoms, 25 k-points, bands at 5 k-points): 31 s on 16 vCPUs (Intel Xeon).", "r²SCAN+SOC single point with band energies (10 atoms, 50 k-points, with a search for the band edges over many further k-points): 23 s on 16 vCPUs (Intel Xeon).", "r²SCAN+SOC single point with independent-particle optics (10 atoms, 4×4×4 k-mesh, 12×12×12 k-mesh for the optics, 190 bands): 5.8 min on 16 vCPUs (Intel Xeon).", "r²SCAN single point with independent-particle optics (10 atoms, 4×4×4 k-mesh, 12×12×12 k-mesh for the optics, 95 bands): 30 s on 16 vCPUs (AMD EPYC).", "r²SCAN single point with independent-particle optics (10 atoms, 4×4×4 k-mesh, 95 bands, k·p interpolation between the k-points): 50 s on 4 vCPUs (Intel Xeon).", "Together these used 2.1 vCPU-hours."]}}